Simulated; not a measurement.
{"film": "amorphous In–Al oxide (In:Al = 2:1)", "defect": "one added H", "series": "Added H atoms in amorphous In–Al oxide (In:Al = 2:1), from site to site", "method": "Plane-wave PAW DFT in our DFT code, at the one k-point (¼, ¼, ¼) and at the film's own fixed lattice. r²SCAN found the structures, with the middle of a smooth cutoff at 330 eV in the searches and then at 540 eV. HSE06, DD-PBE0 and HISS are single points at those structures, at 510 eV. DD-PBE0 has 1/ε∞ = 0.284 of exact exchange, by the film's calculated ε∞, and HISS is a double range-separated hybrid. An even number of electrons was relaxed without spin, and then tested for a lower magnetic state in r²SCAN, but in the hybrids only at saddles with a narrow gap. \"HSE06, relaxed\" is no single point, but has each structure converged again in HSE06. At each charge DFT relaxed starting structures about the site, and for a full shell that stayed there a learned potential proposed more. The lowest form at the site was taken, which needn't be the lowest in the cell. Where hops were searched, it then settled, step by step, into any lower minimum that it reaches with its electrons kept, either over less than 0.2 eV or, if that minimum is no hop away, by a way no higher than its lowest hop. Values are for the settled form unless they say otherwise. H was searched throughout one sphere, of radius 3.5 Å about an O, so its forms lie at different places. At +1 it's a hydroxyl. At −1 it was searched as H⁻ on metal, and separately as a hydroxyl beside two electrons that metals trap within 4.2 Å of the H, and a level takes the lower of those in each method unless it says otherwise. That second search mostly began by drawing two metals together as the O between them made way, or by making room for a lone pair on any Sn, Sb or Ge. It had no learned potential, hops or settling, so how fast its form arises is unknown, and charge 0 wasn't started from it. A hop moves an O or H by over 1.5 Å to another site, or changes what an H is bonded to. It keeps any trapped electrons at every minimum and saddle on its way, and in r²SCAN has a barrier back of at least 0.15 eV. Its barrier is r²SCAN's highest saddle over the start, with no zero-point energy or correction for images. Where it has several, those within 0.1 eV of that one were tested too, and some lower ones, as where its prefactor is large. Its rate adds the waiting time over any of them that lengthens the wait by a quarter or more in some method. An untested one may still be the slowest. A rate is along that one way, and counts no time in any minimum but the start. A hop's end may fall further. A single hop may be undone, so these aren't the activation energies of diffusion. Climbing-image nudged elastic bands (NEBs) ran towards the likeliest neighbouring minima. A saddle was sought at each hump, and any that converged was relaxed down both sides, until saddles, or NEBs with no hump, joined the two ends, or a few rounds had run. The lowest hops found are given, with each sort of end in turn. Rates are from harmonic transition-state theory with quantum modes and no thermal expansion, times Skodje and Truhlar's tunnelling factor for a parabolic barrier. A prefactor is one saddle's rate divided by exp(−barrier/kT), so it includes the zero-point energy, which the barrier leaves out. Every method's rate has r²SCAN's prefactor, in which any other mode within 15 cm⁻¹ of zero counts as 15. The modes are the whole cell's, at the lower cutoff. Structures and charges are r²SCAN's. A metal counts as bonded to O and to H within 2.65 and 2.45 Å for In and 2.35 and 2.2 Å for Al. A bond to O is broken or made if it passes that by 0.15 Å on both sides. Coordinates are in Å from the O, the vacant site, the H or the middle of two H.", "film's_making": "The film is modelled by 6 cubic and periodic cells of 150 atoms, with no surface and no hydrogen of their own. They're fully oxidised (In at +3, Al at +3), so no cation dopes them, and they have no carriers. A learned potential cooled each from a melt, at 30 K/ps from 1,900 to 700 K, at no pressure. Its cations began mixed at random, and cells so small can't show whether they would separate. r²SCAN relaxed the cells to zero pressure, though a cube keeps a shear stress, mostly of 1 to 2 GPa, and aged them: it put a vacancy (neutral, and +2) or a proton at each O, or a hydride beside each metal atom, relaxed, undid that and relaxed again, and kept forms that were over 0.04 eV lower with no O–O or metal–metal bond. A wider search can still find lower ones. A sputtered or ALD film isn't made so, and its structure may differ.", "known_errors": "A random sample of defects was repeated, across some tens of amorphous oxides of In or Sn with various other cations. At the same structures, 55 r²SCAN barriers differed in VASP by 0.04 eV (root mean square; 5% of their mean). Against the RPA at the same structures, 227 barriers differed by 14% of their mean in r²SCAN, 8% in HSE06, 7% in DD-PBE0 and 18% in HISS (root mean squares). On average r²SCAN's were 7% lower, and HISS's 7% higher. The following tests are of the same methods in amorphous In–Ga–Zn oxides, and not in this film. At 34 sites r²SCAN's search was repeated with twice the effort and another seed. Of their 50 lowest barriers, 37 stayed within 0.05 eV. The rest moved by a median of 24%, and three several-fold, mostly as the defect began in another form. At the full cutoff and with opposite finite differences, 12 hops' r²SCAN prefactors moved by 0.08 of a decade (root mean square; 20%), but the harmonic approximation itself wasn't tested. Converged again in cells eight times as large, in r²SCAN at the lower cutoff, 61 barriers moved by 0.10 eV (root mean square; 12% of their mean), and most where the defect rearranges the film widely. Nine more had saddles whose filled level lay over r²SCAN's conduction edge or within 0.3 eV of it, and at least four of those ionised. Even with their electrons kept at the defect, the nine fell by 25% on average (17% in HSE06 at those structures), and two by over 75%. ", "lab_check": "Nothing that this method gives for defects in this film has been checked against measurements. Against six measured amorphous oxides with Sn or Mg, HSE06's gaps were on average 31% too narrow, and HISS's and DD-PBE0's 12 and 15% off (root mean squares). What follows is of the same method in oxides of In, Ga and Zn alone. We found no measurement of single hops in a film, or of H⁻'s, so only H⁺'s long-range diffusion was tested. For H⁺ in crystalline In₂O₃, HSE06's diffusivity at 450 °C was 6 times the measured one, within our bar of 30 times, but its activation energy was 44% (0.21 eV) too high, which misses our bar of 25%. In amorphous InGaZnO₄, HSE06's diffusivity (a geometric mean of eight cells) was off from four measured ones by a factor of 12 (from the logarithms' root mean square), within the bar of 30, being about 12 times too low at 100 °C and 19 times too high at 400. Its activation energy was 54% (0.44 eV) over the slope through those four, which misses the bar of 25%, and the other methods' were 46 to 68% over. The search was widened after the first comparison, in which HSE06 had a factor of 14 and 61%. The four are from one study, by way of a later paper's figure, of films rich in H whose ratio we took to be 1:1:1, and don't lie on one line: deuterium's slope up to 200 °C is 0.89 eV, and H's from 300 °C is 1.29. In crystalline ZnO, where we set no bar as measured slopes disagree, HSE06's diffusivity at 300 °C was about 85 times two measured ones, which traps may lower. Models of films' anneals and transistors' drift that were built on like calculations have missed their tests against measurements.", "cell": {"atoms": "In40 Al20 O90", "side_Å": 12.48, "film's_density_g/cm³": 5.73}, "site": "cell 1, site 114, an O that was chosen at random, apart from its cell's others", "charges": [{"charge": "+1", "start": {"hydrogen_is": "a hydroxyl", "hydrogen": [{"nearest_O_Å": 0.978, "next_O_Å": 1.91, "between_those_O_Å": 2.87, "nearest_O's_metals": "In at 2.15 Å (5 O), In at 2.22 Å (6 O), In at 2.64 Å (5 O)", "Bader_charge_e": 0.59}]}, "search": "14 relaxations at neighbouring places, 31 NEBs and 33 saddles", "hops": [{"hop": "the proton moves to another O", "saddles_on_the_way": 1, "H_moves_Å": [2.44], "film's_change": {"furthest_move": "O by 0.39 Å", "bonds_made": "1 In–O"}, "saddle": {"its_unstable_mode_moves_most": "H", "hydrogen": [{"nearest_O_Å": 1.193, "next_O_Å": 1.3, "between_those_O_Å": 2.44, "nearest_O's_metals": "Al at 1.83 Å (4 O), In at 2.27 Å (5 O), In at 2.32 Å (6 O)", "Bader_charge_e": 0.6}], "atoms_within_3.5_Å_of_the_moving_H_xyz": "H 0.00 0.00 0.00; O -0.28 -0.34 1.11; O -0.26 0.31 -1.24; In -2.09 -0.36 -0.33; Al 0.19 1.09 2.15; In 0.51 -1.43 -2.38; O 1.56 1.98 1.41; O -1.20 -2.23 -1.47; In 0.38 -2.39 1.83; O 2.19 -2.11 0.84; O -2.99 1.29 0.62; In 1.84 2.78 -0.39; O -1.09 2.25 2.29", "imaginary_wavenumber_cm⁻¹": 1100}, "end": {"hydrogen_is": "a hydroxyl", "hydrogen": [{"nearest_O_Å": 0.977, "next_O_Å": 2.21, "between_those_O_Å": 2.83, "nearest_O's_metals": "Al at 1.88 Å (4 O), In at 2.36 Å (5 O), In at 2.37 Å (6 O)", "Bader_charge_e": 0.59}]}, "end_over_the_start_eV": {"r²SCAN": 0.8, "HSE06": 0.76, "DD-PBE0": 0.77, "HISS": 0.79, "HSE06, relaxed": 0.77}, "barrier_eV": {"r²SCAN": 1.09, "HSE06": 1.07, "DD-PBE0": 1.09, "HISS": 1.16, "HSE06, relaxed": 1.08}, "barrier's_range_across_methods": {"eV": 0.09, "percent_of_their_mean": 8}, "zero-point_change_eV": -0.11, "rates": {"100 °C": {"prefactor_THz": 240.0, "log10_of_the_rate_per_second": {"r²SCAN": -0.3, "HSE06": -0.1, "DD-PBE0": -0.4, "HISS": -1.3, "HSE06, relaxed": -0.2}, "range_in_decades": 1.2, "H's_rate_over_D's": 5.2}, "250 °C": {"prefactor_THz": 62.0, "log10_of_the_rate_per_second": {"r²SCAN": 3.3, "HSE06": 3.5, "DD-PBE0": 3.3, "HISS": 2.6, "HSE06, relaxed": 3.4}, "range_in_decades": 0.9, "H's_rate_over_D's": 3.1}, "400 °C": {"prefactor_THz": 32.0, "log10_of_the_rate_per_second": {"r²SCAN": 5.4, "HSE06": 5.5, "DD-PBE0": 5.3, "HISS": 4.8, "HSE06, relaxed": 5.4}, "range_in_decades": 0.7, "H's_rate_over_D's": 2.4}}}, {"hop": "the proton moves to another O", "saddles_on_the_way": 2, "at_the_highest": "a rearrangement on the way", "H_moves_Å": [3.42], "film's_change": {"furthest_move": "O by 1.08 Å", "move_over_0.5_Å": "2 O and 1 In", "bonds_broken": "2 In–O", "bonds_made": "2 In–O and 1 Al–O"}, "saddle": {"its_unstable_mode_moves_most": "O", "hydrogen": [{"nearest_O_Å": 1.001, "next_O_Å": 1.63, "between_those_O_Å": 2.51, "nearest_O's_metals": "In at 2.18 Å (6 O), In at 2.19 Å (5 O), In at 2.48 Å (5 O)", "Bader_charge_e": 0.58}], "moving_O's_metals": "In at 2.05 Å (5 O), In at 2.10 Å (5 O), In at 2.36 Å (5 O)", "atoms_within_3.5_Å_of_the_moving_O_xyz": "O 0.00 0.00 0.00; In 1.15 0.81 -1.49; In -0.06 -2.10 0.02; In -1.27 1.64 1.13; O -0.45 2.52 -0.69; O -0.29 -1.82 2.14; In 1.08 -0.29 2.69; In -2.59 -0.45 -1.33; H -1.42 2.44 -0.94; O 0.30 1.70 2.45; O -2.21 -2.05 0.05; O -2.91 0.83 0.22; O 2.98 -0.13 -1.14; O 0.27 -2.59 -1.99; O 0.73 -0.23 -3.30", "imaginary_wavenumber_cm⁻¹": 77}, "end": {"hydrogen_is": "a hydroxyl", "hydrogen": [{"nearest_O_Å": 1.008, "next_O_Å": 1.65, "between_those_O_Å": 2.63, "nearest_O's_metals": "Al at 1.84 Å (4 O), In at 2.25 Å (6 O), In at 2.33 Å (6 O)", "Bader_charge_e": 0.6}]}, "end_over_the_start_eV": {"r²SCAN": 0.71, "HSE06": 0.65, "DD-PBE0": 0.66, "HISS": 0.7, "HSE06, relaxed": 0.67}, "barrier_eV": {"r²SCAN": 1.19, "HSE06": 1.18, "DD-PBE0": 1.18, "HISS": 1.21, "HSE06, relaxed": 1.19}, "barrier's_range_across_methods": {"eV": 0.03, "percent_of_their_mean": 3}, "zero-point_change_eV": 0.0, "other_saddles_that_slow_it": [{"over_r²SCAN's_highest_eV": {"r²SCAN": -0.03, "HSE06": -0.03, "DD-PBE0": -0.03, "HISS": -0.02}, "imaginary_wavenumber_cm⁻¹": 734, "zero-point_change_eV": -0.09, "prefactor_THz": {"100 °C": 86.0, "250 °C": 39.0, "400 °C": 25.0}}], "rates": {"100 °C": {"prefactor_THz": 11.0, "log10_of_the_rate_per_second": {"r²SCAN": -3.1, "HSE06": -2.9, "DD-PBE0": -2.9, "HISS": -3.4, "HSE06, relaxed": -3.0}, "range_in_decades": 0.4, "H's_rate_over_D's": 1.1}, "250 °C": {"prefactor_THz": 11.0, "log10_of_the_rate_per_second": {"r²SCAN": 1.5, "HSE06": 1.6, "DD-PBE0": 1.6, "HISS": 1.3, "HSE06, relaxed": 1.5}, "range_in_decades": 0.3, "H's_rate_over_D's": 1.2}, "400 °C": {"prefactor_THz": 11.0, "log10_of_the_rate_per_second": {"r²SCAN": 4.0, "HSE06": 4.1, "DD-PBE0": 4.1, "HISS": 3.8, "HSE06, relaxed": 4.0}, "range_in_decades": 0.3, "H's_rate_over_D's": 1.2}}, "notes": ["Its rates, and H's over D's (in r²SCAN), count the other saddle given too, while the barrier and the prefactor beside them are those of r²SCAN's highest alone. A height over it is from single points at both saddles, as the search left them, with spin tested only at a narrow gap. Relaxed HSE06 takes HSE06's."]}, {"hop": "the proton moves to another O", "saddles_on_the_way": 1, "H_moves_Å": [4.06], "film's_change": {"furthest_move": "O by 0.46 Å", "bonds_broken": "1 In–O"}, "saddle": {"its_unstable_mode_moves_most": "H", "hydrogen": [{"nearest_O_Å": 1.126, "next_O_Å": 1.29, "between_those_O_Å": 2.39, "nearest_O's_metals": "In at 2.14 Å (5 O), In at 2.19 Å (5 O), In at 2.25 Å (6 O)", "Bader_charge_e": 0.59}], "atoms_within_3.5_Å_of_the_moving_H_xyz": "H 0.00 0.00 0.00; O 0.03 -1.11 -0.19; O 0.27 1.26 0.03; In 1.78 -0.30 -1.11; In -1.05 1.02 1.68; In -2.15 -1.38 -0.71; O -2.49 -0.33 1.10; In -0.41 2.29 -1.76; O 1.63 1.24 -2.45; O 0.47 0.78 3.07; In 0.21 -3.15 0.57; O -2.32 2.10 -0.88; O 1.20 -1.35 -2.83", "imaginary_wavenumber_cm⁻¹": 447}, "end": {"hydrogen_is": "a hydroxyl", "hydrogen": [{"nearest_O_Å": 0.988, "next_O_Å": 1.77, "between_those_O_Å": 2.6, "nearest_O's_metals": "In at 2.15 Å (5 O), In at 2.24 Å (5 O), In at 2.32 Å (6 O)", "Bader_charge_e": 0.58}]}, "end_over_the_start_eV": {"r²SCAN": 0.7, "HSE06": 0.66, "DD-PBE0": 0.66, "HISS": 0.68, "HSE06, relaxed": 0.67}, "barrier_eV": {"r²SCAN": 1.2, "HSE06": 1.15, "DD-PBE0": 1.15, "HISS": 1.17, "HSE06, relaxed": 1.15}, "barrier's_range_across_methods": {"eV": 0.06, "percent_of_their_mean": 5}, "zero-point_change_eV": -0.09, "rates": {"100 °C": {"prefactor_THz": 61.0, "log10_of_the_rate_per_second": {"r²SCAN": -2.4, "HSE06": -1.7, "DD-PBE0": -1.8, "HISS": -2.0, "HSE06, relaxed": -1.8}, "range_in_decades": 0.7, "H's_rate_over_D's": 3.1}, "250 °C": {"prefactor_THz": 27.0, "log10_of_the_rate_per_second": {"r²SCAN": 1.9, "HSE06": 2.4, "DD-PBE0": 2.3, "HISS": 2.2, "HSE06, relaxed": 2.3}, "range_in_decades": 0.5, "H's_rate_over_D's": 2.3}, "400 °C": {"prefactor_THz": 18.0, "log10_of_the_rate_per_second": {"r²SCAN": 4.3, "HSE06": 4.7, "DD-PBE0": 4.6, "HISS": 4.5, "HSE06, relaxed": 4.6}, "range_in_decades": 0.4, "H's_rate_over_D's": 2.0}}}]}, {"charge": "−1", "start": {"hydrogen_is": "H on metal", "hydrogen": [{"nearest_O_Å": 2.56, "its_metals": "In at 1.78 Å (5 O), In at 2.15 Å (5 O)", "Bader_charge_e": -0.45}]}, "search": "22 relaxations at neighbouring places, 11 NEBs and 20 saddles", "ionising": "It can give electrons to the conduction band, as it becomes a hydroxyl. In r²SCAN the lowest such way found has its top 1.27 eV over the start. That is only an upper bound, and has no rate, since the band lies well over its true edge at this k-point.", "hops": "None with a converged saddle and its electrons trapped all the way was found within about 2.5 eV, which doesn't show that there is none."}], "note_on_the_runs": "A run of rough relaxations has up to four, with the time of all and the steps of the longest.", "run_times": ["rough r²SCAN relaxations of a search, in our DFT code, 10 runs (151 atoms): 135 to 561 s each on 4 vCPUs (AMD EPYC, Intel Xeon).", "rough r²SCAN bands, with their saddles and descents, in our DFT code, 42 runs (151 atoms): 189 to 3,761 s each on 4 vCPUs (AMD EPYC, Intel Xeon).", "r²SCAN saddle search and single point, in our DFT code, 4 runs (151 atoms): 172 to 519 s each on 8 vCPUs (AMD EPYC, Intel Xeon).", "single points in HSE06, DD-PBE0, HISS, with the search for lower states, in our DFT code, 6 runs (151 atoms): 34 to 48 s each on one H100.", "HSE06 saddle search and single point, in our DFT code, 3 runs (151 atoms): 31 to 37 s each on one H100.", "r²SCAN relaxation and single point, in our DFT code, 3 runs (151 atoms): 110 to 536 s each on 8 vCPUs (AMD EPYC, Intel Xeon).", "HSE06 relaxation and single point, in our DFT code, 3 runs (151 atoms): 19 to 21 s each on one H100.", "the whole cell's rough r²SCAN force constants, by finite differences, in our DFT code, 5 runs (151 atoms): 136 to 181 s each on one H100.", "single points in r²SCAN, HSE06, DD-PBE0, HISS, with the search for lower states, in our DFT code, 2 runs (151 atoms): 35 to 53 s each on one H100."]}